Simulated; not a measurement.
{"formula": "C15H22O2", "space_group": "C2", "property": "spin–orbit splittings at the band edges", "method": {"name": "r²SCAN with spin–orbit coupling", "program": "dft", "known_error": "In our tests on 11 semiconductors with no atom heavier than tellurium, r²SCAN's split-off energies were typically 5% under the measured ones (in Carrier and Wei, arXiv:cond-mat/0403409), while its gaps are usually too narrow, and its spin splittings have had only one test against measurement (Sakano et al., arXiv:1205.3005)."}, "notes": ["The bands, and so the gap, were made self-consistent with spin–orbit coupling, with no atom moved.", "Coordinates of k are in the reciprocal axes of the conventional cell.", "The remaining notes are on the crystal's structure and ground state.", "In a crystal of molecules, the gap in r²SCAN+rVV10 was typically 35 to 45% narrower than by G₀W₀ in our tests."], "structure": {"cell": {"a": 18.159, "b": 9.174, "c": 7.635, "beta": 98.97}, "sites": [["C", "4c", 0.018, 0, 0.2308], ["C", "4c", 0.034, 0.7507, 0.7257], ["C", "4c", 0.0373, 0.9133, 0.7297], ["C", "4c", 0.0718, 0.4409, 0.1721], ["C", "4c", 0.0896, 0.9514, 0.1862], ["C", "4c", 0.1085, 0.9785, 0.6934], ["C", "4c", 0.1104, 0.3965, 0.4957], ["C", "4c", 0.1241, 0.4547, 0.3415], ["C", "4c", 0.1436, 0.0724, 0.1605], ["C", "4c", 0.1626, 0.4037, 0.661], ["C", "4c", 0.1945, 0.5366, 0.3335], ["C", "4c", 0.2243, 0.0265, 0.1599], ["C", "4c", 0.2302, 0.5942, 0.5133], ["C", "4c", 0.2334, 0.6512, 0.911], ["C", "4c", 0.238, 0.4757, 0.6558], ["H", "4c", 0.0095, 0.1173, 0.2322], ["H", "4c", 0.0211, 0.7105, 0.3296], ["H", "4c", 0.0209, 0.3821, 0.187], ["H", "4c", 0.0461, 0.7097, 0.8619], ["H", "4c", 0.0572, 0.5499, 0.12], ["H", "4c", 0.0757, 0.7059, 0.6523], ["H", "4c", 0.059, 0.3375, 0.5019], ["H", "4c", 0.0994, 0.3873, 0.0717], ["H", "4c", 0.1085, 0.0973, 0.6963], ["H", "4c", 0.1211, 0.9403, 0.5653], ["H", "4c", 0.1216, 0.1232, 0.0325], ["H", "4c", 0.1539, 0.9389, 0.7939], ["H", "4c", 0.1395, 0.1585, 0.258], ["H", "4c", 0.1827, 0.6257, 0.2385], ["H", "4c", 0.1754, 0.6223, 0.9158], ["H", "4c", 0.1952, 0.6826, 0.5512], ["H", "4c", 0.2244, 0.9327, 0.0717], ["H", "4c", 0.2328, 0.4629, 0.2782], ["H", "4c", 0.2155, 0.1421, 0.4968], ["H", "4c", 0.2276, 0.8875, 0.3868], ["H", "4c", 0.2339, 0.7485, 0.8285], ["H", "4c", 0.2401, 0.1821, 0.9562], ["O", "4c", 0.1056, 0.8229, 0.166], ["O", "4c", 0.147, 0.3481, 0.7972]], "relaxed_in": "r²SCAN+rVV10", "starting_structure": "a measured one from the Crystallography Open Database"}, "values": {"r²SCAN_gap_without_the_coupling_eV": 3.24, "r²SCAN_gap_with_the_coupling_eV": 3.24, "valence_top_at": "zone-boundary point k = (0, 0, 0.5)", "conduction_bottom_at": "zone-boundary point k = (1, 0, 0)", "valence_spin_splitting_meV": 0, "valence_spin_splitting_coefficient_α_eV_Å": "under 0.05", "conduction_spin_splitting_meV": 0, "conduction_spin_splitting_coefficient_α_eV_Å": "under 0.05"}, "ground_state": {"method": "r²SCAN+rVV10", "program": "dft", "energy_above_hull_meV_per_atom": 124, "magnetic_order": "none"}, "notes_on_the_results": {"notes": ["Without the coupling, neither edge is a threefold level that lies clear of the other bands, so no split-off energy is given.", "Spins at the valence edge: the band's two branches lie within 1 meV of each other. Near the zone-boundary point k = (0, 0, 0.5) they have no splitting that is linear in k, or one with a coefficient under 0.05 eV Å.", "Spins at the conduction edge: the band's two branches lie within 1 meV of each other. Near the zone-boundary point k = (1, 0, 0) they have no splitting that is linear in k, or one with a coefficient under 0.05 eV Å.", "The remaining notes are on the crystal's structure and ground state.", "Its volume ends 10% smaller than in the measured structure from which it began. The calculation leaves out thermal and zero-point expansion."]}, "run_times": {"this_property": ["r²SCAN single point, 2 runs (78 atoms): 8 s (24 k-points) and 13 s (64 k-points) on 16 vCPUs (AMD EPYC).", "r²SCAN single point with band energies, 2 runs (78 atoms, 24 k-points): 11 s (bands at 16 k-points) and 20 s (bands at 47 k-points) on 16 vCPUs (AMD EPYC).", "r²SCAN+SOC single point with band energies (78 atoms, 24 k-points, with a search for the band edges over many further k-points): 75 s on 16 vCPUs (AMD EPYC).", "Together these used 34 vCPU-minutes."]}}